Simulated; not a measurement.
{"formula": "BaBi2SnS6", "space_group": "R3", "property": "spin–orbit splittings at the band edges", "method": {"name": "r²SCAN with spin–orbit coupling", "program": "dft", "known_error": "In our tests on 11 semiconductors with no atom heavier than tellurium, r²SCAN's split-off energies were typically 5% under the measured ones (in Carrier and Wei, arXiv:cond-mat/0403409), while its gaps are usually too narrow, and its spin splittings have had only one test against measurement (Sakano et al., arXiv:1205.3005)."}, "notes": ["The bands, and so the gap, were made self-consistent with spin–orbit coupling, with no atom moved.", "Coordinates of k are in the reciprocal axes of the conventional cell.", "The remaining notes are on the crystal's structure and ground state.", "Without spin–orbit coupling, the gap in r²SCAN+rVV10 of a compound of Pb, Bi or Po can be far wider than the real one, as it is in PbTe and Bi₂Te₃.", "With spin–orbit coupling a gap in r²SCAN+rVV10 is usually too narrow, so it needn't be nearer the real one than the gap without."], "structure": {"cell": {"a": 7.082, "c": 18.831}, "sites": [["Ba", "3a", 0, 0, 0], ["Bi", "3a", 0, 0, 0.2113], ["Bi", "3a", 0, 0, 0.7272], ["Sn", "3a", 0, 0, 0.5274], ["S", "9b", 0.0311, 0.3449, 0.1231], ["S", "9b", 0.0894, 0.7219, 0.2843]], "relaxed_in": "r²SCAN+rVV10", "starting_structure": "a calculated one from the Alexandria database"}, "values": {"r²SCAN_gap_without_the_coupling_eV": 1.1, "r²SCAN_gap_with_the_coupling_eV": 0.81, "valence_top_at": "near k = (0, 0.01, 0.01)", "conduction_bottom_at": "near k = (0.03, 0.19, 0.54)", "valence_spin_splitting_meV": 7, "valence_spin_splitting_coefficient_α_eV_Å": 0.26, "conduction_spin_splitting_meV": 610}, "ground_state": {"method": "r²SCAN+rVV10", "program": "dft", "energy_above_hull_meV_per_atom": 112, "magnetic_order": "none"}, "notes_on_the_results": {"notes": ["Without the coupling, neither edge is a threefold level that lies clear of the other bands, so no split-off energy is given.", "Spins at the valence edge: the band's two branches lie 7.5 meV apart. The edge lies 0.014 Å⁻¹ from Γ, where time reversal makes them meet, and 2.2 meV higher than the band there. Near Γ they part by 2αk, with a linear coefficient α of 0.26 eV Å across [0 0 1] and next to nothing along it. The spins circle round the point at right angles to k, in Rashba's pattern. Their component along any one axis makes up at most 49% of their squared length, with each direction of k weighted by its splitting squared. Rashba's pattern makes up 85% of the spins' squared length, with the same weights.", "Spins at the conduction edge: the band's two branches lie 609 meV apart. The edge is a valley away from the k-points at which time reversal makes them meet, so it has no linear coefficient. Of such points the band comes nearest to the edge at the zone-boundary point k = (0, 0.5, 1), 116 meV higher, near which its branches part by 2αk, with α of 1.16 eV Å roughly along [1 −3 1], 0.81 roughly along [3 2 0], and 0.15 at right angles to both."]}, "run_times": {"this_property": ["r²SCAN single point, 2 runs (10 atoms): 9 s (50 k-points) and 14 s (162 k-points) on 4 vCPUs (AMD EPYC).", "r²SCAN single point with band energies, 3 runs (10 atoms, 50 k-points): from 16 s (bands at 30 k-points) to 18 s (bands at 40 k-points) on 4 vCPUs, summing to 52 s.", "r²SCAN+SOC single point with band energies (10 atoms, 50 k-points, with a search for the band edges over many further k-points): 22 s on 16 vCPUs (AMD EPYC).", "Together these used 11 vCPU-minutes."]}}